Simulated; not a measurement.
{"formula": "Hf2ZrN4", "space_group": "Cmcm", "property": "core-level shift in X-ray photoemission", "of": {"line": "N 1s", "reference": "TiN, in space group 225"}, "method": {"name": "r²SCAN without spin–orbit coupling, with a core electron taken out of one atom in a supercell of 70 atoms, and the valence electrons relaxed (ΔSCF). Our own script subtracts the reference crystal's result", "program": "VASP 6.6.1, with our DFT code and pydefect 0.10.1 for a charged supercell's images", "known_error": "In our tests on 31 lines of mostly covalent crystals with a gap and no oxygen or halogen, it missed the measured shifts by 0.3 eV on average, usually too high, and by about 0.9 in diamond, AlN and ZnS, while in ionic oxides most shifts were about 1 eV too high."}, "notes": ["The hole leaves the supercell charged. The screening part includes a correction of +0.20 eV for its periodic images, with the electrons' permittivity of 9.1 to 12.1 that our DFT code gives in r²SCAN.", "Counted from the valence band's top, as the known error's measurements of such crystals are too, a shift tells as much of that top as of the atom's charge. Counted from the Fermi level, as most spectra are, the line would lie higher by up to that top's real distance from the conduction band. The top is r²SCAN's, whose error differs between kinds of state, so a small shift between two crystals with unlike tops may be the functional's.", "The sites of N are numbered as the structure lists them, and a value without a site is the mean over its atoms.", "A positive shift is a higher binding energy than the reference's. The initial-state part is from the level's depth in the ground state, and the screening part is positive where the hole is screened less well than in the reference. Satellites, vibrations and surfaces are left out.", "The level's depth is from the crystal's own cell, and the screening part from two runs of the supercell with the same settings, with the hole and without. There the hole's atom is a species of its own, and the others may have softer PAW files.", "The reference was calculated at its measured structure."], "caution": "The crystal's structure or ground state is in some doubt; see the notes after the results.", "values": {"binding_energy_from_the_valence_band_top_eV": 395.21, "binding_energy_shift_eV": -1.96, "initial_state_part_eV": -2.36, "screening_part_eV": 0.4, "binding_energy_from_the_valence_band_top_by_site_eV": {"N1": 395.45, "N2": 394.94, "N3": 395.22}, "binding_energy_shift_by_site_eV": {"N1": -1.72, "N2": -2.23, "N3": -1.95}, "initial_state_part_by_site_eV": {"N1": -2.09, "N2": -2.69, "N3": -2.34}, "screening_part_by_site_eV": {"N1": 0.37, "N2": 0.46, "N3": 0.39}, "counted_from": "the valence band's top", "reference_counted_from": "the Fermi level"}, "structure": {"cell": {"a": 3.105, "b": 10.362, "c": 10.425}, "sites": [["Hf", "8f", 0, 0.3684, 0.0726], ["Zr", "4c", 0, 0.1151, 0.25], ["N", "4a", 0, 0, 0], ["N", "4c", 0, 0.4726, 0.25], ["N", "8f", 0, 0.27, 0.6205]], "relaxed_in": "r²SCAN", "starting_structure": "a calculated one from the Open Quantum Materials Database"}, "ground_state": {"method": "r²SCAN", "program": "our DFT code", "energy_above_hull_meV_per_atom": 0, "magnetic_order": "none"}, "notes_on_the_results": {"notes": ["The remaining notes are on the crystal's structure and ground state.", "In r²SCAN, a gap as narrow as this crystal's is often half the real one, or less."]}, "run_times": {"this_property": ["Our DFT code, r²SCAN DFPT permittivity and Born charges with their ground state (14 atoms, 192 k-points, further k-points of its own for the field's response): 65 s on 16 vCPUs (AMD EPYC).", "pydefect, image-charge correction: 1 s on 4 vCPUs (AMD EPYC).", "Its runs, timed or not, include those on its reference."]}}